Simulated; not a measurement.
{"formula": "Ce3Nd4PmN8", "space_group": "R-3m", "property": "plasma frequency and Fermi velocity", "method": {"name": "r²SCAN", "program": "Our DFT code and BoltzTraP2 26.3.1", "known_error": "In our tests on 28 metals, its plasma frequencies missed the measured ones by 13% in the median and were mostly too high, most of all in the magnets Fe and FeSn, at 1.7 and 2.6 times the measured."}, "notes": ["BoltzTraP2 interpolated the bands from 290 irreducible k-points. The sums over the Fermi surface are at 300 K, without spin–orbit coupling. The plasma frequency is Drude's, unscreened. All electrons are taken to have one mean free path λ, which isn't calculated. Correlations that make electrons heavier are left out.", "These are the figures of the magnetic order that is given, and can change much with that order.", "Where Ce's 4f states lie at the Fermi level, their correlation can make the real velocity and plasma frequency far lower.", "The remaining notes are on the crystal's structure and ground state.", "Nd and Pm are calculated as trivalent, with their 4f electrons held in the core, so those moments and levels are left out. Their PAW files are pslibrary's, regenerated with an added f projector that was set by agreement with VASP.", "r²SCAN leaves the 4f electron of trivalent Ce at the Fermi level, which can make an insulator a metal. A partly filled 4f shell has several states in r²SCAN, and a calculation can end in one that is up to 0.1 eV per atom above the lowest.", "r²SCAN can give a metal moments that are too large, or that the real one lacks, and can choose the wrong order."], "caution": "The crystal's structure or ground state is in some doubt; see the notes after the results.", "structure": {"cell": {"a": 7.227, "c": 17.711}, "sites": [["Ce", "9d", 0.5, 0, 0.5], ["Nd", "3a", 0, 0, 0], ["Nd", "9e", 0.5, 0, 0], ["Pm", "3b", 0, 0, 0.5], ["N", "6c", 0, 0, 0.2468], ["N", "18h", 0.1646, 0.8354, 0.0864]], "relaxed_in": "r²SCAN", "starting_structure": "a calculated one from the Alexandria database"}, "values": {"plasma_frequency_eV": 2.19, "rms_fermi_velocity_1e5_m_per_s": 2.8, "resistivity_times_mean_free_path_1e-16_ohm_m2": 34.8, "lowest_plasma_frequency_eV": 2.0, "highest_plasma_frequency_eV": 2.27, "resistivity_times_mean_free_path_along_best_axis_1e-16_ohm_m2": 32.1, "resistivity_times_mean_free_path_along_worst_axis_1e-16_ohm_m2": 41.7}, "ground_state": {"method": "r²SCAN", "program": "our DFT code", "energy_above_hull_meV_per_atom": 1, "magnetic_order_without_the_4f_moments_of_Nd_and_Pm": "antiferromagnetic", "kind_of_order_is_decided_in_this_method": false}, "notes_on_the_results": {"notes": ["The plasma frequency is 2.27 eV in the ab plane and 2.00 along c, with a root mean square of 2.19. On their own k-mesh, these sums have 0.39 states per eV and atom at the Fermi level.", "The resistivity times λ is 32.1 × 10⁻¹⁶ Ω m² in the ab plane and 41.7 along c, with a harmonic mean of 34.8.", "The remaining notes are on the crystal's structure and ground state.", "The magnetic order is undecided, since the lowest states are too close to rank with confidence."]}, "run_times": {"this_property": ["Our DFT code, r²SCAN single point with band energies, 7 runs (32 atoms, 512 k-points, spin-polarised): from 64 s (bands at 58 k-points) to 5.9 min (bands at 320 k-points) on 16 vCPUs, summing to 21 min.", "BoltzTraP2, band interpolation and Boltzmann transport, 4 runs (32 atoms, 18 bands): from 3 s (28 irreducible k-points) to 6 s (290 irreducible k-points) on 4 vCPUs (AMD EPYC), summing to 17 s.", "Together these used 5.7 vCPU-hours."]}}